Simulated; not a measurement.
{"formula": "Rb3PdH5", "space_group": "P4/mbm", "property": "point defect", "of": {"defect": "Sr on Rb's site", "site": ["Rb", "4h", 0.1841, 0.6841, 0.5]}, "method": {"name": "r²SCAN supercell at one k-point, searched from several starting structures in PBEsol, corrected for its size, and set against HSE06's band edges", "program": "VASP 6.6.1, with our DFT code for the band edges and the permittivity, and pydefect 0.10.1 for the correction"}, "notes": ["Charges from +1 to −1 were calculated, in a supercell of 54 atoms whose images lie 9.8 Å apart. There, at one mean-value k-point, away from Γ, VASP relaxed twelve defect structures with PBEsol, and then, with r²SCAN, the best at each charge that the defect held. A relaxation stops, often at its first step in the second functional, once it is predicted to gain under 4 meV more in the first or 8 meV in the second, and that gain is counted. One that runs out of steps may have up to 50 meV left. The size correction (after Kumagai and Oba) uses a static permittivity of 7.9 to 8.9 by axis. Of two sites it is on the one that is lowest at a charge of +1, by 0.30 eV in PBEsol. Its other charges were started only there, and on another site its levels may differ.", "Only the nearest neighbours are listed, so longer bonds may be left out. In such a compound of Pd, HSE06's gap may be too wide as well as too narrow, and the levels' depths err with it. The edges' error also passes into the formation energies of charged states, and of those with a shallow or localised carrier.", "The remaining notes are on the crystal's structure and ground state.", "The gap in r²SCAN is typically 20 to 30% too narrow, by our tests."], "caution": "Some of these results are doubtful; see the notes after them.", "structure": {"cell": {"a": 7.727, "c": 6.024}, "sites": [["Rb", "2a", 0, 0, 0], ["Rb", "4h", 0.1841, 0.6841, 0.5], ["Pd", "2d", 0, 0.5, 0], ["H", "2b", 0, 0, 0.5], ["H", "8k", 0.3922, 0.8922, 0.1911]], "relaxed_in": "r²SCAN", "starting_structure": "a measured one, of the deuterated compound, from the Crystallography Open Database"}, "values": {"host_band_gap_eV": 3.8, "stable_charges": [1, 0], "further_charges_may_be_stable": true, "transition_levels": [{"charges": "+1/0", "above_valence_band_eV": null, "below_conduction_band_eV": null}], "formation_energy_with_fermi_level_at_valence_band_top_eV": {"+1": -2.12, "0": null, "-1": 4.36}, "formation_energy_with_fermi_level_in_mid_gap_eV": -0.21, "growth_for_these_energies": {"chemical_potentials_from_elements_at_0_K_eV": {"Sr": -1.14, "Rb": -0.03}, "in_equilibrium_with": ["solid RbH from the Materials Project", "solid SrPd₂ from the Materials Project", "solid Rb₂PdH₂ (structure by analogy)"]}, "unpaired_electrons": {"+1": 0, "0": 1}}, "ground_state": {"method": "r²SCAN", "program": "our DFT code", "energy_above_hull_meV_per_atom": 0, "magnetic_order": "none"}, "notes_on_the_results": {"notes": ["Aligned by the mean electrostatic potential, HSE06's valence-band top lies 0.47 eV below r²SCAN's, and its conduction-band bottom 0.28 eV above r²SCAN's, whose gap is 3.05 eV with the supercell's settings. Unless it is said below, a deep level stays put while those edges move, so its depth changes by that edge's shift.", "It isn't known whether the defect can turn negative.", "At a charge of +1, it has 8 H at 2.51 to 2.71 Å, where Rb had 8 H at 2.83 to 2.98 Å. At a charge of 0 the defect has the localised electron. 52% of its orbital is on one Pd. The Pd's 4 bonds to H, of 1.65 Å, lengthen by 0.09 Å.", "At a charge of −1 it or the atoms near it can rearrange, but the best such structure that was found misses being stable by 0.08 eV where it comes nearest: it has 8 H at 2.44 to 2.88 Å, where Rb had 8 H at 2.83 to 2.98 Å, and 2 H atoms have moved 2.2 Å off their sites.", "By these energies the crystal can't form from H₂ at 1000 K and 1 bar (−0.71 eV for H), so the growth that needs the least of that gas is taken, whether or not it is the best.", "The following capture's numbers are only for information, and aren't settled, since the energy of one of its two charges isn't. At a charge of 0 the defect can capture a hole from the valence-band top, which frees 2.60 eV. The atoms then move, by 3.8 amu^½ Å in mass-weighted distance, and give 1.04 eV to phonons, so the emission peaks at 1.56 eV. Of that relaxation, 0.37 eV is the correction for the cell's size, mostly for the ions' polarisation beyond it. The motion and its forces are only those within the cell. By the forces that set off that motion, the phonons' mean energy is 134 meV, and so the Huang–Rhys factor is 7.8. That makes the band 0.88 eV wide at half its height in the cold, and 0.88 eV at 300 K. The two states' parabolas cross 0.59 eV up, which is the classical barrier to capture without light. Any error in HSE06's gap passes into these energies.", "At a charge of −1 the extra electrons spread widely from each of the search's usual starting structures that settled in PBEsol, whose conduction band lies too low. So four distorted starting structures were relaxed again at a k-point where that band lies 0.31 eV higher. The lowest structure that kept those electrons localised was relaxed in r²SCAN at the usual k-point, and kept them there too.", "At a charge of 0 the electron is loosely trapped. In our tests such ones came out up to 1.1 eV deeper than in HSE06, so that charge's energy and levels aren't settled.", "These numbers aren't settled, and are only for information. With the Fermi level at the valence-band top, the formation energy came out at 0.48 eV at a charge of 0. A localised carrier's energy is from an orbital of the distorted cell without it, and moves with its band edge from r²SCAN to HSE06. Counted from the valence-band top, the runs put the level (+1/0) at 2.60 eV.", "With the Fermi level less than 2.12 eV above the valence-band top its energy is below zero, so it would form until it had pushed the Fermi level back."], "on_the_method": {"known_error": "Twenty donors' levels were 0.15 eV from measured ones on average, but the seven deeper than 0.1 eV were 0.4 off and the worst 1.4; formation energies were 0.5 eV off for Schottky and Frenkel pairs, nearly all in halides, and a like calculation of neutral oxygen vacancies was 0.8 eV off."}}, "run_times": {"this_property": ["Our DFT code, r²SCAN single point (18 atoms, 36 k-points): 14 s on 4 vCPUs (Intel Xeon).", "Our DFT code, HSE06 single point with band energies (18 atoms, 3×3×3 k-mesh, bands at 2 k-points): 23 s on 16 vCPUs (AMD EPYC).", "Our DFT code, r²SCAN single point with band energies (18 atoms, 54 k-points, bands at 4 k-points): 17 s on 4 vCPUs (Intel Xeon).", "Our DFT code, r²SCAN DFPT Γ-point phonons, permittivity and Born charges with their ground state (18 atoms, 36 k-points, further k-points of its own for the field's response): 17 s on 16 vCPUs (AMD EPYC).", "pydefect, finite-size charge corrections, 20 runs: 2 to 3 s each on 4 vCPUs (AMD EPYC), summing to 44 s.", "Its runs, timed or not, include those on the perfect crystal, and any on an element, but not those behind its hull of competing phases."]}}